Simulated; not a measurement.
{"conductor": "ZrSi2 (C49)", "space_group": "Cmcm", "grain_boundary": "asymmetric 90° boundary (-2 -2 1)/(1 2 -2)", "series": ["Asymmetric high-angle grain boundaries in ZrSi2 (C49)"], "method_of_the_energies": "Plane-wave PAW DFT in our DFT code, at 0 K, without vibrations or spin–orbit coupling. The periodic cell has 228 atoms, and two boundaries about 15 Å apart, which an inversion makes alike. r²SCAN relaxed its atoms (to 0.015 eV/Å, on a coarser mesh, and without the program's test for saddles) and its third vector. The energies are single points on a mesh of 16 k-points in the whole zone, in a single layer along the normal, with a Gaussian smearing of 0.15 eV extrapolated to none, and with the search for lower electronic states on. Those in PBEsol and RPBE are on r²SCAN's structures, scaled evenly to each method's own bulk volume. The plane waves fade out smoothly around 450 eV in r²SCAN, 450 eV in PBEsol and 450 eV in RPBE. The boundary's energy is the excess over the perfect crystal, strained as each grain is, on the same k-points in the plane, so that much of their error cancels.", "method_of_the_resistance": "Landauer transmission at zero bias between two semi-infinite perfect crystals, from plane-wave PAW DFT in our DFT code, in r²SCAN, PBEsol and LAK (the meta-GGA of Lebeda, Aschebrock and Kümmel), all on one structure. The junction's potential comes from a slab of 339 atoms, with about 15 Å or more of each crystal, k-points that span 38 Å or more, a Gaussian smearing of 0.1 eV and no search for lower electronic states. Each crystal's potential comes from a bulk run of its own. The plane waves fade out smoothly around 300 eV in r²SCAN, 300 eV in PBEsol and 570 eV in LAK. The conductance per area, G, is averaged over the electrons' energies at 300 K, with the atoms at rest, and is summed over 38 inequivalent k-points in r²SCAN, on a fixed mesh of 12×6. With G₁ and G₂ the perfect crystals' ballistic conductances, the specific resistance is 1/G − (1/G₁ + 1/G₂)/2, a formula that takes the arriving electrons' directions to be randomised. 1 fΩ m² is 10⁻¹⁵ Ω m². The junction is one boundary of the periodic cell, cut midway to the next on each side, and not relaxed again. The program's second, refined self-consistent run was left out.", "structure_found_by": "Learned potentials only proposed the structures. 4 independent searches, and one more from their best, made 13,198 trials on the learned PET-MAD-XS, many with annealing, that varied the grains' slide and the boundary's number of atoms, and exchanged unlike atoms, at the crystal's own composition. The learned PET-MAD ranked the best, and another learned potential annealed the lowest again. r²SCAN relaxed 13 candidates, and this is the lowest that ended soundly, as the relaxation's mesh ranked them. No larger repeat was tried, and the search kept the boundary to a layer about 10 Å thick.", "tests": "These tests began from our usual meshes, which have a single layer of k-points along the normal. We tested one randomly drawn high-angle boundary in each of nine conductors, in r²SCAN. Grains about 1.7 times as thick changed the energy by at most 3%. Outside MoSi2, they changed the resistance by 4% in Cu and by under 2% in the rest. In six, 18 Å of each crystal in place of 11, and a finer sum over k-points, each changed the resistance by under 1%. MoSi2's changed by 7% with a longer slab and by 2% with a finer sum. Searches twice as long, from other seeds, changed the energy by at most 1.9% for eight boundaries in elemental metals and eight in compounds, but two of their resistances by 5 and 9%. For one boundary each in CoAl, RhAl, IrAl, NiSi and NiSi2, 22 Å of each crystal in place of 15 changed the resistance by at most 0.4%, though a crystal's potential had strayed by up to 0.5 eV. On 15 ordered grain boundaries in 11 conductors, 25 Å of each crystal in the slab changed the resistance by at most 0.5%. As a second code, SIESTA with TBtrans repeated 21 of our smaller general boundaries and faults in PBEsol, on the same structures and by the same formula. Of those, 9 had guests, and all were drawn at random. Our DFT code's whole resistance differed from SIESTA's by a median 0.9%, and by at most 19%.", "lab_check": "We found no usable measurement of the resistance of a boundary or fault in such a compound. On elemental metals' clean boundaries this method missed its lab check, as in earlier studies, since real polycrystals resisted up to several times as much. These energies haven't been compared with measurements.", "geometry": {"chosen": "At random, from the boundaries with unlike planes on the two sides that fit a small periodic cell, are turned by over 15° and lie over 10° from a symmetric one.", "lower grain": {"plane": "(-2 -2 1)", "along_x": "[-1 0 -2]"}, "upper grain": {"plane": "(1 2 -2)", "along_x": "[-2 0 -1]"}, "disorientation_deg": 90, "that_smallest_equivalent_rotation's_axis_from_the_boundary's_normal_deg": 77, "largest_strain_of_either_grain_in_the_plane_percent": 0.19, "r²SCAN_lattice_constants_A": [3.688, 14.865, 3.666]}, "doubts": ["Some of these results are doubtful; see the notes after them."], "energy_J_m2": {"r²SCAN": 0.82, "PBEsol": 0.81, "RPBE": 0.74}, "resistance": {"r²SCAN": {"specific_resistance_fOhm_m2": 2.91, "conductance_per_fOhm_m2": 0.1705, "perfect_crystal's_ballistic_conductance_per_fOhm_m2": {"lower grain": 0.321, "upper grain": 0.358}, "percent_of_channels_reflected": {"lower grain": 46.9, "upper grain": 52.4}, "percent_that_must_reflect_for_want_of_a_channel_at_the_same_wavevector_of_this_cell": {"lower grain": 6.0, "upper grain": 16.0}, "change_in_the_resistance_on_every_other_k_point_percent": 3.0}, "PBEsol": {"specific_resistance_fOhm_m2": 2.88, "conductance_per_fOhm_m2": 0.174, "perfect_crystal's_ballistic_conductance_per_fOhm_m2": {"lower grain": 0.332, "upper grain": 0.368}, "percent_of_channels_reflected": {"lower grain": 47.5, "upper grain": 52.7}, "percent_that_must_reflect_for_want_of_a_channel_at_the_same_wavevector_of_this_cell": {"lower grain": 5.0, "upper grain": 15.0}, "change_in_the_resistance_on_every_other_k_point_percent": 2.4}, "LAK": {"specific_resistance_fOhm_m2": 2.84, "conductance_per_fOhm_m2": 0.1723, "perfect_crystal's_ballistic_conductance_per_fOhm_m2": {"lower grain": 0.319, "upper grain": 0.359}, "percent_of_channels_reflected": {"lower grain": 46.0, "upper grain": 51.9}, "percent_that_must_reflect_for_want_of_a_channel_at_the_same_wavevector_of_this_cell": {"lower grain": 5.0, "upper grain": 16.0}, "change_in_the_resistance_on_every_other_k_point_percent": 2.7}}, "its_range_across_methods_as_percent_of_their_mean": 2.5, "resistivity_that_one_such_boundary_across_a_line_every_10_nm_would_add_uOhm_cm": {"r²SCAN": 29.1, "PBEsol": 28.8, "LAK": 28.4}, "resistance_over_that_of_a_wall_that_scatters_every_electron_at_random": {"r²SCAN": 0.99, "PBEsol": 1.0, "LAK": 0.96}, "copper_by_the_same_methods": {"of": "the mean of six asymmetric high-angle grain boundaries", "specific_resistance_fOhm_m2": {"r²SCAN": 0.185, "PBEsol": 0.184, "LAK": 0.19}, "this_one's_over_that": {"r²SCAN": 16, "PBEsol": 16, "LAK": 15}}, "another_form_of_this_boundary": {"about": "In r²SCAN, the next form, as the relaxation's mesh ranked them.", "energy_J_m2": 0.82, "specific_resistance_fOhm_m2": 2.95}, "the_boundary": {"about": "In r²SCAN, against the perfect crystal with as many atoms. An atom is disturbed if its dozen or so nearest neighbours lie, as a root mean square, over 0.24 Å from their places on either side, where one of the wrong element counts as missing.", "repeat's_area_A2": 125.2, "excess_volume_A3_per_A2": 0.11, "disturbed_atoms_per_nm2": 22.4, "thickness_of_their_layer_A": 5.9, "change_in_pairs_within_3.22_A_per_nm2": {"Si–Si": 4.8, "Si–Zr": -7.2, "Zr–Zr": 3.2}, "shortest_distances_A": {"Si–Si": {"here": 2.34, "in_the_bulk": 2.39}, "Si–Zr": {"here": 2.59, "in_the_bulk": 2.72}, "Zr–Zr": {"here": 2.98, "in_the_bulk": 3.64}}, "roomiest_hole's_distance_to_its_atoms_A": {"here": 2.14, "in_the_bulk": 2.04}}, "structure": {"repeat_in_the_plane_A": [[8.2225, 0.0, 0.0], [-1.6445, 15.2248, 0.0]], "lower_crystal": {"fills_the_heights_below_A": 0.0, "vectors_A": [[-0.8222, 7.6124, 0.0], [-8.2225, 0.0, 0.0], [-3.2818, -0.3565, 1.6077]], "atoms_A": [["Zr", 0.415, 9.615, 0.865], ["Zr", -1.237, -2.002, -0.865], ["Si", -1.232, 2.967, 0.236], ["Si", 0.41, 4.645, -0.236], ["Si", 0.406, 0.27, -1.205], ["Si", -1.228, 7.342, 1.205]]}, "atoms_between_A": [["Si", 6.173, 10.558, 0.188], ["Si", 6.988, 2.962, 0.302], ["Si", 3.71, 15.145, 0.402], ["Si", 4.526, 7.532, 0.407], ["Zr", 2.06, 12.856, 0.69], ["Zr", 2.883, 5.272, 0.784], ["Zr", 0.415, 9.609, 0.83], ["Zr", 1.248, 2.004, 0.896], ["Si", 6.17, 14.955, 1.196], ["Si", 6.985, 7.348, 1.226], ["Si", 4.529, 11.869, 1.295], ["Si", 5.351, 4.292, 1.425], ["Si", 2.884, 10.18, 1.808], ["Si", 3.716, 2.61, 1.907], ["Si", 0.437, 14.779, 2.009], ["Si", 1.235, 7.186, 2.035], ["Zr", -1.208, 12.485, 2.257], ["Zr", -0.402, 4.921, 2.402], ["Zr", 5.336, 9.254, 2.473], ["Zr", 6.176, 1.639, 2.55], ["Si", 2.91, 14.584, 2.79], ["Si", 3.689, 7.003, 2.867], ["Si", 1.239, 11.489, 2.913], ["Si", 2.079, 3.956, 3.026], ["Si", -0.424, 9.84, 3.421], ["Si", 0.462, 2.286, 3.469], ["Si", 5.369, 14.404, 3.606], ["Si", 6.163, 6.828, 3.662], ["Zr", 3.74, 12.136, 3.798], ["Zr", 4.528, 4.556, 4.017], ["Zr", 2.041, 8.938, 4.119], ["Zr", 2.946, 1.271, 4.155], ["Si", -0.401, 14.201, 4.356], ["Si", 0.401, 6.655, 4.487], ["Si", 6.146, 11.18, 4.508], ["Si", 7.01, 3.55, 4.64], ["Si", 2.029, 13.873, 5.107], ["Si", 4.421, 9.675, 5.133], ["Si", 2.861, 6.488, 5.278], ["Si", 5.398, 1.891, 5.31], ["Zr", 0.293, 11.768, 5.386], ["Zr", 7.989, 0.922, 5.574], ["Zr", 1.237, 4.192, 5.618], ["Zr", 6.952, 8.585, 5.747], ["Si", 4.586, 13.721, 6.055], ["Si", 5.325, 6.301, 6.097], ["Si", 3.71, 3.323, 6.293], ["Zr", 2.962, 11.487, 6.689], ["Si", 1.146, 9.402, 6.699], ["Si", 4.27, 0.163, 6.814], ["Si", 2.201, 1.553, 6.837], ["Si", -0.44, 6.108, 6.889], ["Si", -1.203, 13.706, 6.928], ["Si", 5.433, 10.674, 7.106], ["Zr", 6.151, 3.856, 7.241], ["Zr", 3.657, 8.188, 7.38], ["Si", 2.019, 5.923, 7.699], ["Si", 1.192, 13.384, 7.732], ["Si", 0.258, 2.655, 7.777], ["Zr", 6.789, 0.307, 8.245], ["Zr", -0.443, 11.167, 8.261], ["Si", 6.122, 8.777, 8.379], ["Si", 4.469, 5.737, 8.519], ["Si", 3.674, 13.248, 8.626], ["Si", 2.022, 10.177, 8.776], ["Zr", 2.792, 3.474, 8.863], ["Zr", 0.365, 7.816, 8.982], ["Si", 1.144, 0.923, 9.12], ["Si", 6.943, 5.545, 9.326], ["Si", 6.116, 13.132, 9.354], ["Si", 5.234, 2.393, 9.388], ["Zr", 3.632, 0.027, 9.689], ["Zr", 4.481, 10.82, 9.748], ["Si", 2.835, 8.349, 9.995], ["Si", 1.163, 5.354, 10.121], ["Si", 0.35, 12.981, 10.181], ["Si", 6.928, 9.864, 10.369], ["Zr", 7.734, 3.076, 10.448], ["Zr", 5.293, 7.434, 10.615], ["Si", 6.067, 0.672, 10.772], ["Si", 3.638, 5.179, 10.92], ["Si", 2.802, 12.787, 10.955], ["Si", 1.971, 2.097, 11.072], ["Zr", 1.171, 10.504, 11.336], ["Zr", -1.322, 14.894, 11.417], ["Si", -0.467, 8.019, 11.595], ["Si", 6.103, 4.99, 11.735], ["Si", 5.274, 12.613, 11.769], ["Si", 3.627, 9.53, 11.943], ["Zr", 4.45, 2.735, 12.055], ["Zr", 1.986, 7.075, 12.219], ["Si", 2.8, 0.273, 12.35], ["Si", 0.331, 4.821, 12.528], ["Si", -0.491, 12.43, 12.566], ["Si", 6.908, 1.78, 12.712], ["Zr", 6.091, 10.151, 12.926], ["Zr", 3.608, 14.543, 12.998], ["Si", 4.45, 7.685, 13.201], ["Si", 2.802, 4.635, 13.346], ["Si", 1.972, 12.267, 13.37], ["Si", 0.329, 9.184, 13.537], ["Zr", 1.152, 2.379, 13.679], ["Zr", 6.907, 6.726, 13.827], ["Si", 6.072, 15.147, 13.978], ["Si", 5.253, 4.472, 14.145], ["Si", 4.435, 12.078, 14.155], ["Si", 3.609, 1.427, 14.3], ["Zr", 2.793, 9.802, 14.51], ["Zr", 0.317, 14.188, 14.609], ["Si", 1.148, 7.341, 14.805], ["Si", 7.727, 4.289, 14.961], ["Si", 6.896, 11.911, 14.964], ["Si", 5.253, 8.829, 15.144], ["Zr", 6.069, 2.033, 15.292]], "upper_crystal": {"fills_the_heights_above_A": 15.359, "vectors_A": [[-8.2225, 0.0, 0.0], [1.6445, -15.2248, 0.0], [1.6412, 7.4354, 0.8017]], "atoms_A": [["Zr", 4.431, -5.41, 14.496], ["Zr", 3.605, 6.385, 15.42], ["Si", 3.61, 1.414, 14.322], ["Si", 4.427, -0.439, 15.594], ["Si", 4.423, 3.937, 16.561], ["Si", 3.614, -2.962, 13.355]]}}, "notes_on_the_results": {"doubts": ["This isn't a general boundary. The crystal's a and c are nearly equal, and the grains are turned by about 90° around b, so nearly the same lattice carries on across it, as at a twin."]}, "run_times": ["r²SCAN relaxation of the bulk, in our DFT code (6 atoms): 9 s on one H100.", "r²SCAN relaxation of the two strained crystals, in our DFT code (6 atoms): 729 s on 16 vCPUs (AMD EPYC 9755).", "search for the boundary's low forms, on the learned potentials PET-MAD-XS and PET-MAD, 5 runs: 5,459 to 5,485 s each on 32 vCPUs (AMD EPYC, Intel Xeon).", "anneals by molecular dynamics, and relaxations with a learned potential, and not DFT, 3 runs (228 to 240 atoms): 564 to 586 s each on one shared H100.", "r²SCAN relaxation of a form of the boundary, in our DFT code, 13 runs (228 to 240 atoms): 11 to 18 s each on one H100.", "r²SCAN single points of the grains' perfect crystals, in our DFT code, 2 runs (6 atoms): 10 to 19 s each on one H100.", "r²SCAN single point of the bicrystal, in our DFT code, 2 runs (228 atoms): 39 to 40 s each on one H100.", "PBEsol relaxation of the bulk, in our DFT code (6 atoms): 12 s on one H100.", "PBEsol single point of the bicrystal, in our DFT code (228 atoms): 23 s on one H100.", "PBEsol single points of the grains' perfect crystals, in our DFT code (6 atoms): 11 s on one H100.", "RPBE relaxation of the bulk, in our DFT code (6 atoms): 14 s on one H100.", "RPBE single point of the bicrystal, in our DFT code (228 atoms): 22 s on one H100.", "RPBE single points of the grains' perfect crystals, in our DFT code (6 atoms): 12 s on one H100.", "r²SCAN transmission in our DFT code, 2 runs (339 to 341 atoms): 109 to 119 s each on one H100.", "PBEsol transmission in our DFT code (339 atoms): 132 s on one H100.", "LAK transmission in our DFT code (339 atoms): 265 s on one H100."]}